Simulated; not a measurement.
{"material": "A free film of polar orthorhombic (Pca2₁) ZrO2 with (001) faces, 6 layers of cations thick, in a 1×2 cell, at its crystal's own lattice, with 2 × (OH⁻ added on the polarisation's positive face and H⁺ added on its negative one) in the cell, doped with 1 × (1 Mg for Zr and 1 O vacancy) in the cell", "series": ["A free film of polar orthorhombic (Pca2₁) ZrO2 with (001) faces, 6 layers of cations thick, in a 1×2 cell, at its crystal's own lattice, with 2 × (OH⁻ added on the polarisation's positive face and H⁺ added on its negative one) in the cell, doped with 1 × (a dopant's neutral group) in the cell. What changes is the dopant.", "A free film of a compound in the phase polar orthorhombic (Pca2₁) with (001) faces, 6 layers of cations thick, in a 1×2 cell, at its crystal's own lattice, with 2 × (OH⁻ added on the polarisation's positive face and H⁺ added on its negative one) in the cell, doped with 1 × (1 Mg for the host's cation and 1 O vacancy) in the cell. What changes is the compound.", "A free film of ZrO2, 6 layers of cations thick, with 4 in each, at its crystal's own lattice, doped with 1 × (1 Mg for Zr and 1 O vacancy) in the cell. What changes is the phase and its face."], "method": "Plane-wave PAW DFT in VASP 6.6.1, with static nuclei and a 600 eV cutoff, on a neutral periodic film of Zr23MgO49H4 with 14 Å of vacuum and a dipole correction. It was cut from the crystal's r²SCAN+rVV10 structure (indexed on a cell of 5.273, 5.062 and 5.085 Å at 90.0°, 90.0° and 90.0°), with a face of 5.062 × 10.546 Å at 90.0°. Energies are on a 2×1 k-mesh that is shifted off Γ. Levels are on a 2×1 one with Γ, which can miss a band's edge, and so are HSE06's energies, as differences from r²SCAN+rVV10's. One-shot HSE06 is HSE06's energy and levels on r²SCAN+rVV10's orbitals, without self-consistency. There is no vibrational energy, substrate or electrode. The cell has 24 cation sites, 4 in each layer, so the dopants aren't dilute. At each depth the learned potential PET-MAD, with an electrostatic term of ours, searched their sites and surroundings, from the undoped film's r²SCAN+rVV10 structure. The dopants stay in the named layers of cations, or for an anion beside them, and anything that only balances their charge may lie about a layer further. The middle is only 2 layers under a face's, so it isn't the bulk. It is both central layers, which dopants may share, so the sign of the vacuum's step there can depend on which the search took. The faces' water and hydroxyls start as in the undoped film. Their protons may move, and their O may be replaced or taken, but they weren't otherwise searched again. A vacancy is the undoped film's site that ends empty, so one at an adsorbed water's or hydroxyl's place means that this has filled the vacancy in the lattice. r²SCAN+rVV10 relaxed the lowest few, with every atom free and steps from PET-MAD, and the other functionals' values are single points on the lowest that keeps the phase, or failing that the lowest. For the solution energy the undoped film takes up 1 cation of rock-salt MgO and gives off 1 cation of monoclinic ZrO2. By our own mark, a doped film keeps its phase if the bonds of the half of its cations that lie furthest from the dopants are, as vectors, within 0.16 Å of the undoped film's on average.", "known_errors": ["r²SCAN+rVV10's segregation energies, against 4 estimated from annealed surfaces (Y in ZrO2 and Al2O3, Ca in MgO and Mg in Al2O3): 143% off on average (our mark is 50%), and 3 are too large in size; 4 of 4 have the right sign. This missed our marks. Their trends across dopants, and the solution energies, are unchecked.", "The crystals' ionisation energies in HSE06, one-shot or self-consistent, against 9 from photoemission on oxides and GaN: 7% off on average (our mark is 10%), and 3 are too large in size; the changes between them are 71% off (mark 50%), and 24 of 27 go the right way. This missed our marks.", "A search with twice the effort, from another seed, found a lower form, by over 0.05 eV a cell, in 3 of 35 of the dopants' depths that keep their phase. The largest gain was 1.05 eV a cell, or 70% of their mean solution energy.", "With hydrogen on the faces, the levels depend on which of several nearly tied arrangements is lowest. In 33 of our first 94 watered films with several forms, those within 0.1 eV of each other differed by over 0.5 eV in the vacuum's step, and by up to 1.9 eV, or 30% of an ionisation energy.", "In PBEsol, Quantum ESPRESSO's energies for each area differ from VASP's by 1.1% on average, in 82 of our bare films.", "On average over the 319 of our bare ZrO2 films that had both, one-shot HSE06 differs from self-consistent HSE06 by 0.2% in the energy for each area, +0.05 eV (+0.6%) in the ionisation energy and +0.12 eV (+2.4%) in the gap.", "A dopant's own empty level may be further off. One-shot gaps are wider than self-consistent ones by 10% in TiO2, 32% in CeO2, and within 5% of them in our other compounds that had both.", "A doped film often has several nearly tied forms, and which is lowest can change the vacuum's step by 1 eV, or as much as its whole size."], "doubts": ["Some of these results are doubtful; see the notes after them."], "thickness_at_the_crystal's_density_nm": 1.53, "the_polarisation's_positive_face": "bottom", "segregation_energy_eV_per_Mg": {"about": "The film's energy with the dopants there, over that with them in its middle.", "in the top layer": {"r²SCAN+rVV10": -0.804, "r²SCAN": -0.645, "PBEsol": -0.635, "LDA": -0.889, "one-shot HSE06": -0.572, "methods_agree_on_the_sign": "yes"}, "in the bottom layer": {"r²SCAN+rVV10": -0.339, "r²SCAN": -0.243, "PBEsol": -0.118, "LDA": -0.214, "one-shot HSE06": -0.196, "methods_agree_on_the_sign": "yes"}}, "about_the_edges": "Against the vacuum beside each face. The film's own edges are its last filled and first empty levels, wherever in the film they lie.", "the_undoped_film's_own_edges_eV": {"r²SCAN+rVV10": {"top": {"ionisation_energy": 5.89, "electron_affinity": 1.75}, "bottom": {"ionisation_energy": 6.8, "electron_affinity": 2.66}, "gap": 4.14}, "one-shot HSE06": {"top": {"ionisation_energy": 6.64, "electron_affinity": 1.3}, "bottom": {"ionisation_energy": 7.55, "electron_affinity": 2.22}, "gap": 5.34}}, "about_the_sites": "Coordinations are Hoppe's effective ones, with their weighted bond lengths, and charges are Bader's. A vacancy's place is the undoped film's O site that is left over when the others are paired with the doped film's anions. Those often move so that two or more sites share the vacancy, and another of them, a few Å away, could then as well have been given.", "with_the_dopants": {"in the top layer": {"search": "PET-MAD relaxed 876 starts, of which 0 left the phase, and r²SCAN+rVV10 relaxed 4. Of PET-MAD's starts, 9 came from the forms that like dopants or hosts take. DFT was given 1 of its starts since a like film or a separate search had ended in that form. The others ended +0.02, +0.04 and +0.06 eV from this one.", "r²SCAN+rVV10_change_in_the_bonds_far_from_them_A": 0.01, "that_change_in_each_layer_from_the_top_A": [0.41, 0.28, 0.07, 0.02, 0.01, 0.01], "solution_energy_eV_per_Mg": {"r²SCAN+rVV10": -0.042, "r²SCAN": -0.069, "PBEsol": -0.155, "LDA": -0.126, "one-shot HSE06": -0.12, "methods_agree_on_the_sign": "yes"}, "change_from_the_undoped_film_in_the_top's_vacuum_over_the_bottom's_eV": {"r²SCAN+rVV10": 1.05, "r²SCAN": 1.04, "PBEsol": 1.0, "LDA": 1.02}, "the_film's_own_edges_eV": {"r²SCAN+rVV10": {"top": {"ionisation_energy": 6.58, "electron_affinity": 2.8}, "bottom": {"ionisation_energy": 6.45, "electron_affinity": 2.67}, "gap": 3.78}, "one-shot HSE06": {"top": {"ionisation_energy": 7.35, "electron_affinity": 2.36}, "bottom": {"ionisation_energy": 7.22, "electron_affinity": 2.23}, "gap": 4.99}}, "r²SCAN+rVV10_sites": [{"what": "Mg", "depth_under_the_top_layer_A": 0.06, "coordination": 4.9, "bond_A": 2.073, "bader_charge_e": 1.7}, {"what": "O vacancy", "depth_under_the_top_layer_A": 1.22, "distances_to_those_before_A": [2.22]}]}, "in the middle": {"search": "PET-MAD relaxed 687 starts, of which 119 left the phase, and r²SCAN+rVV10 relaxed 7. Of PET-MAD's starts, 19 came from the forms that like dopants or hosts take. The others ended -0.15 (out of the phase), +0.25, +0.27, +0.27, +0.41 and +0.43 eV from this one.", "r²SCAN+rVV10_change_in_the_bonds_far_from_them_A": 0.1, "that_change_in_each_layer_from_the_top_A": [0.5, 0.55, 0.33, 0.16, 0.04, 0.02], "solution_energy_eV_per_Mg": {"r²SCAN+rVV10": 0.763, "r²SCAN": 0.576, "PBEsol": 0.48, "LDA": 0.763, "one-shot HSE06": 0.451, "methods_agree_on_the_sign": "yes"}, "change_from_the_undoped_film_in_the_top's_vacuum_over_the_bottom's_eV": {"r²SCAN+rVV10": 1.38, "r²SCAN": 1.38, "PBEsol": 1.29, "LDA": 1.31}, "the_film's_own_edges_eV": {"r²SCAN+rVV10": {"top": {"ionisation_energy": 7.08, "electron_affinity": 3.05}, "bottom": {"ionisation_energy": 6.61, "electron_affinity": 2.57}, "gap": 4.03}, "one-shot HSE06": {"top": {"ionisation_energy": 7.83, "electron_affinity": 2.61}, "bottom": {"ionisation_energy": 7.36, "electron_affinity": 2.13}, "gap": 5.23}}, "r²SCAN+rVV10_sites": [{"what": "Mg", "depth_under_the_top_layer_A": 5.14, "coordination": 5.0, "bond_A": 2.119, "bader_charge_e": 1.71}, {"what": "O vacancy", "depth_under_the_top_layer_A": 3.42, "distances_to_those_before_A": [2.11]}]}, "in the bottom layer": {"search": "PET-MAD relaxed 938 starts, of which 1 left the phase, and r²SCAN+rVV10 relaxed 5. Of PET-MAD's starts, 10 came from the forms that like dopants or hosts take. DFT was given 1 of its starts since a like film or a separate search had ended in that form. The others ended -1.06 (out of the phase), +0.02, +0.02 and +0.03 eV from this one.", "r²SCAN+rVV10_change_in_the_bonds_far_from_them_A": 0.01, "that_change_in_each_layer_from_the_top_A": [0.0, 0.01, 0.01, 0.04, 0.11, 0.4], "solution_energy_eV_per_Mg": {"r²SCAN+rVV10": 0.424, "r²SCAN": 0.333, "PBEsol": 0.362, "LDA": 0.549, "one-shot HSE06": 0.256, "methods_agree_on_the_sign": "yes"}, "change_from_the_undoped_film_in_the_top's_vacuum_over_the_bottom's_eV": {"r²SCAN+rVV10": 0.21, "r²SCAN": 0.2, "PBEsol": 0.23, "LDA": 0.24}, "the_film's_own_edges_eV": {"r²SCAN+rVV10": {"top": {"ionisation_energy": 5.76, "electron_affinity": 1.7}, "bottom": {"ionisation_energy": 6.47, "electron_affinity": 2.41}, "gap": 4.06}, "one-shot HSE06": {"top": {"ionisation_energy": 6.51, "electron_affinity": 1.3}, "bottom": {"ionisation_energy": 7.22, "electron_affinity": 2.01}, "gap": 5.21}}, "r²SCAN+rVV10_sites": [{"what": "Mg", "depth_under_the_top_layer_A": 12.48, "coordination": 4.6, "bond_A": 2.028, "bader_charge_e": 1.69}, {"what": "O vacancy", "depth_under_the_top_layer_A": 12.73, "distances_to_those_before_A": [2.33]}]}}, "r²SCAN+rVV10_structure_with_the_dopants_in_the_top_layer": {"cell_A": [[5.062, 0.0, 0.0], [0.0, 10.546, 0.0], [0.0, 0.0, 30.5]], "fractional_positions": {"H": "0.4550 0.1182 0.7701; 0.1605 0.9864 0.7251; 0.6810 0.4564 0.2436; 0.3005 0.1853 0.2299", "O": "0.4938 0.3755 0.7397; 0.4229 0.0997 0.7397; 0.4712 0.6518 0.7390; 0.0414 0.9224 0.7125; 0.0394 0.4271 0.6809; 0.9226 0.1761 0.6798; 0.9152 0.6773 0.6794; 0.5154 0.8689 0.6634; 0.4407 0.1197 0.6578; 0.4462 0.6106 0.6571; 0.5203 0.3666 0.6571; 0.0770 0.8160 0.6018; 0.9347 0.0616 0.5962; 0.0695 0.3120 0.5949; 0.9188 0.5670 0.5949; 0.5474 0.8812 0.5766; 0.4550 0.6326 0.5758; 0.5341 0.3834 0.5758; 0.4717 0.1313 0.5756; 0.0847 0.9348 0.5146; 0.0781 0.4370 0.5142; 0.9298 0.6862 0.5129; 0.9283 0.1843 0.5129; 0.4617 0.1162 0.4930; 0.5431 0.3668 0.4930; 0.5472 0.8668 0.4925; 0.4628 0.6188 0.4923; 0.0798 0.3129 0.4336; 0.9230 0.0602 0.4316; 0.0925 0.8094 0.4314; 0.9177 0.5610 0.4310; 0.5357 0.3823 0.4108; 0.4555 0.1288 0.4105; 0.4612 0.6317 0.4078; 0.5542 0.8806 0.4073; 0.8937 0.1996 0.3555; 0.0858 0.9368 0.3527; 0.9304 0.6888 0.3514; 0.0745 0.4428 0.3513; 0.4287 0.1263 0.3287; 0.5277 0.3684 0.3284; 0.5449 0.8751 0.3210; 0.4652 0.6211 0.3206; 0.8661 0.0573 0.2847; 0.0515 0.3076 0.2731; 0.1140 0.8220 0.2683; 0.9198 0.5722 0.2659; 0.5313 0.3972 0.2447; 0.4215 0.1244 0.2426", "Zr": "0.6714 0.5060 0.7033; 0.2770 0.2642 0.6989; 0.2613 0.7484 0.6988; 0.7429 0.2294 0.6206; 0.7303 0.7317 0.6196; 0.2510 0.4804 0.6163; 0.2865 0.9883 0.6152; 0.7282 0.5149 0.5345; 0.2723 0.7639 0.5343; 0.2730 0.2654 0.5341; 0.7402 0.0158 0.5338; 0.2626 0.4852 0.4525; 0.7326 0.2305 0.4514; 0.7434 0.7343 0.4508; 0.2704 0.9820 0.4508; 0.2556 0.2659 0.3714; 0.7153 0.5119 0.3687; 0.2945 0.7697 0.3669; 0.7322 0.0232 0.3658; 0.8010 0.7362 0.2925; 0.2279 0.9960 0.2883; 0.2293 0.4697 0.2875; 0.6974 0.2343 0.2857", "Mg": "0.7047 0.0238 0.6977"}}, "notes_on_the_results": {"doubts": ["The film with the dopants in the middle is only metastable. Another, in which the bonds far from them change by 0.30 Å, lies 0.15 eV a cell lower in r²SCAN+rVV10. No barrier towards the lower film was calculated, so this one may only rest on a shoulder on the way there.", "The film with the dopants in the bottom layer is only metastable. Another, in which the bonds far from them change by 0.64 Å, lies 1.06 eV a cell lower in r²SCAN+rVV10. No barrier towards the lower film was calculated, so this one may only rest on a shoulder on the way there.", "With the dopants in the middle, the bonds of a face's layer change by 0.50 Å, though the film passes our mark, so the values that count from it include that rearrangement.", "The undoped film may have such a lower form too, whether or not its own record has found one, so this doesn't show that the dopants cause it."]}, "run_times": ["a crystal's r²SCAN+rVV10 relaxation in VASP, with steps from PET-MAD, 2 runs (12 atoms): 274 to 1,361 s each on 16 vCPUs (AMD EPYC).", "a search of the faces with the learned potential PET-MAD, 4 runs (36 to 78 atoms): 276 to 700 s each on 16 vCPUs (AMD EPYC, Intel Xeon).", "a film's r²SCAN+rVV10 relaxation in VASP, with steps from PET-MAD, 20 runs (77 to 78 atoms): 772 to 2,195 s each on 16 vCPUs (AMD EPYC, Intel Xeon).", "a search of the dopants' sites with the learned potential PET-MAD, 16 runs (77 atoms): 211 to 558 s each on 32 vCPUs (AMD EPYC, Intel Xeon).", "a search of the dopants' sites with the learned potential PET-MAD, 10 runs (77 atoms): 27 to 157 s each on 8 vCPUs (AMD EPYC, Intel Xeon).", "a film's single points in VASP, in r²SCAN+rVV10, r²SCAN, PBEsol and the LDA, with Bader's charges by critic2, 4 runs (77 to 78 atoms): 1,602 to 3,666 s each on 16 vCPUs (AMD EPYC, Intel Xeon).", "a film's one-shot HSE06 single point in VASP, after one in r²SCAN+rVV10, 4 runs (77 to 78 atoms): 638 to 845 s each on 32 vCPUs (AMD EPYC, Intel Xeon).", "a crystal's single points in VASP, in r²SCAN+rVV10, r²SCAN, PBEsol and the LDA, with Bader's charges by critic2, 2 runs (2 to 24 atoms): 78 to 511 s each on 8 vCPUs (AMD EPYC).", "a crystal's one-shot HSE06 single point in VASP, after one in r²SCAN+rVV10 (24 atoms): 177 s on 16 vCPUs (AMD EPYC).", "a crystal's r²SCAN+rVV10 relaxation in VASP, with steps from PET-MAD (2 atoms): 70 s on 8 vCPUs (AMD EPYC).", "a crystal's one-shot HSE06 single point in VASP, after one in r²SCAN+rVV10, 2 runs (2 to 12 atoms): 25 to 197 s each on 8 vCPUs (AMD EPYC).", "a crystal's single points in VASP, in r²SCAN+rVV10, r²SCAN, PBEsol and the LDA, with Bader's charges by critic2 (12 atoms): 179 s on 16 vCPUs (AMD EPYC)."]}